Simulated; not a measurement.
{"formula": "MgCO3", "space_group": "R-3c", "property": "point defect", "of": {"defect": "N on O's site"}, "method": {"name": "HSE06 supercell at one k-point, with the atoms held where r²SCAN left them after a search in PBEsol, and corrected for its size", "program": "VASP 6.6.1, with our DFT code for the band gap and the permittivities, and pydefect 0.10.1 for the correction", "known_error": "Only two deep acceptors' levels were checked, which were 0.06 and 0.13 eV deeper than measured."}, "notes": ["Charges from +1 to −1 were calculated, in a supercell of 110 atoms whose images lie 10.3 Å apart. There, at one mean-value k-point, away from Γ, VASP relaxed eight defect structures with PBEsol, and then, with r²SCAN, the best at each charge that the defect held. A relaxation stops, often at its first step in the second functional, once it is predicted to gain under 4 meV more in the first or 8 meV in the second, and that gain is counted. One that runs out of steps may have up to 50 meV left. The size correction (after Kumagai and Oba) uses a static permittivity of 5.5 to 7.1 by axis.", "Only the nearest neighbours are listed, so longer bonds may be left out.", "The remaining notes are on the crystal's structure and ground state.", "The gap in r²SCAN is typically 20 to 30% too narrow, by our tests."], "caution": "Some of these results are doubtful; see the notes after them.", "values": {"host_band_gap_eV": 7.16, "stable_charges": [0, -1], "further_charges_may_be_stable": true, "transition_levels": [{"charges": "0/-1", "above_valence_band_eV": 3.53, "below_conduction_band_eV": 3.63}]}, "structure": {"cell": {"a": 4.636, "c": 14.949}, "sites": [["Mg", "6b", 0, 0, 0], ["C", "6a", 0, 0, 0.25], ["O", "18e", 0.277, 0, 0.25]], "relaxed_in": "r²SCAN", "starting_structure": "a measured one from the Crystallography Open Database"}, "ground_state": {"method": "r²SCAN", "program": "our DFT code", "energy_above_hull_meV_per_atom": 0, "magnetic_order": "none"}, "notes_on_the_results": {"notes": ["VASP then ran HSE06 on three of the defect's structures and on the perfect cell, with the atoms held. Those are the states that were stable in r²SCAN or might become so, and the hybrid hasn't tested any other charge. The valence-band top is the perfect cell's highest level, moved by r²SCAN's step from its k-point to the true top, and the gap of 7.2 eV is HSE06's by our DFT code.", "The study in r²SCAN has these doubts. At a charge of +1, but for the move of the valence-band top to HSE06's, holes are bound hardly more deeply than in the perfect crystal, if at all, and may lie on the host. So that charge isn't counted. Whether a charge more positive than 0 is stable isn't known, since that turns on an energy that this method can't give. The hybrid ran only on its structures, so a level beside a charge of +1 isn't settled here either.", "As the Fermi level rises through the gap, the defect's charge goes from 0 to −1. (0/−1) lies 3.53 eV above the valence-band top and 3.63 eV below the conduction-band bottom. No positive state was found to be stable in the gap (though the crossing (+1/0) lies only 0.07 eV inside the valence band).", "Counting from the valence-band top, the study from r²SCAN's energies, in the same gap, has (+1/0) at 0.40 eV; (0/−1) at 3.58 eV. Not all of that study's levels are settled.", "At a charge of −1, it has 1 C at 1.27 Å and 2 Mg at 2.02 Å, where O had 1 C at 1.28 Å and 2 Mg at 2.10 Å. At a charge of 0, with one unpaired electron and 78% of the atoms' spin on one N, it has 1 C at 1.31 Å, where O had 1 C at 1.28 Å.", "At a charge of +1, HSE06 leaves a force of 1.7 eV/Å, net of any in the perfect cell, on an atom of a localised state that misses being stable by 0.07 eV, so that state might gain up to some tenths of an eV by relaxing.", "HSE06 often makes so wide a gap too narrow, by a few tenths of an eV or, in the widest, by over 2 eV, so levels may lie further from one edge or both than is given, and one just inside the true gap may be missed.", "The remaining notes are on the crystal's structure and ground state.", "Learned potentials relaxed some other structures of this formula and put them higher, and DFT didn't calculate them, so one may still be lower."]}, "run_times": {"this_property": ["Our DFT code, r²SCAN single point (10 atoms, 100 k-points): 6 s on 4 vCPUs (AMD EPYC).", "Our DFT code, HSE06 single point with band energies (10 atoms, 4×4×4 k-mesh, bands at 4 k-points): 15 s on 16 vCPUs (AMD EPYC).", "Our DFT code, r²SCAN single point with band energies (10 atoms, 200 k-points, bands at 4 k-points): 4 s on 4 vCPUs (AMD EPYC).", "Our DFT code, r²SCAN DFPT Γ-point phonons, permittivity and Born charges with their ground state (10 atoms, 100 k-points, further k-points of its own for the field's response): 9 s on 16 vCPUs (AMD EPYC).", "pydefect, finite-size charge corrections, 10 runs: 2 to 4 s each on 4 vCPUs (AMD EPYC), summing to 31 s.", "Its runs, timed or not, include those on the perfect crystal, and the semilocal search for the defect's structures."]}}